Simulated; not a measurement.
{"formula": "Y6Rh5Pt", "space_group": "Cmmm", "property": "optical response and colour of a metal", "method": {"name": "r²SCAN", "program": "dft", "known_error": "In our tests on 21 metals, its reflectance near 633 nm missed the measured one by 4 percentage points in the median, but by 19 to 28 in copper, TiN and AuAl₂, and in an earlier test by 38 in VN."}, "notes": ["The spectrum is that of independent particles, without local fields or spin–orbit coupling. The free electrons' damping isn't calculated, but taken as 0.1 eV. The transitions between bands are smeared by 0.1 eV, and their lifetimes, which would smooth peaks and dips, are left out.", "A reflectance is a flat surface's at normal incidence, and the colour is that of its mirror reflection in daylight. They and ε are means over polarisations. The film is free-standing and has that mean ε, and the sunlight is AM1.5G. The sphere is far smaller than the wavelength, and a value for a range is a mean over photon energy. The dip is the lowest clear local minimum from 390 to 750 nm, and its place is only rough.", "The lowest plasmon is taken as the first energy at which ε₁ rises through zero with an ε₂ under 2, or under 5 if that zero is sharp. The strongest peak of energy loss can lie far higher. Over 8 eV ε₁ often grazes zero, so the plasmon can be many eV wide, and another zero could have counted. Its energy hasn't been tested against measurement."], "values": {"unscreened_plasma_energy_of_free_electrons_eV": 4.25, "least_unscreened_plasma_energy_over_polarisations_eV": 3.8, "polarisation_of_plasmon_and_onset": "along a", "lowest_plasmon_eV": 11.19, "interband_onset_eV": null, "reflectance_percent": {"450 nm": 32, "550 nm": 45, "633 nm": 57, "650 nm": 60}, "permittivity_at_633_nm": {"ε1": -5.7, "ε2": 9.1}, "dip_in_reflectance": {"wavelength_nm": 450, "reflectance_percent": 32}, "interband_ε2": {"0.5 eV": 95, "0.75 eV": 41, "1 eV": 28, "1.25 eV": 21, "1.5 eV": 16, "2 eV": 8.6, "3 eV": 9.5, "5 eV": 8.7}, "plasmonic_quality_−ε1/ε2_at_633_nm": 0.63, "colour_CIELAB": {"L*": 73, "a*": 7, "b*": 15, "C*": 16}, "sunlight_absorbed_by_an_opaque_piece_percent": 39, "daylight_through_a_10_nm_film_percent": 47, "width_of_hyperbolic_range_eV": 0.0, "absorption_of_a_small_sphere_in_water_um2_per_um3": {"400 to 700 nm": 25, "700 to 1350 nm": 5.7}, "mean_interband_ε2_from_800_to_2500_nm": 34}, "structure": {"cell": {"a": 4.857, "b": 14.57, "c": 6.827}, "sites": [["Y", "4k", 0, 0, 0.2487], ["Y", "8n", 0, 0.3326, 0.2497], ["Rh", "2b", 0.5, 0, 0], ["Rh", "4i", 0, 0.1662, 0], ["Rh", "4j", 0, 0.1683, 0.5], ["Pt", "2c", 0.5, 0, 0.5]], "relaxed_in": "r²SCAN", "starting_structure": "a calculated one from the Alexandria database"}, "ground_state": {"method": "r²SCAN", "program": "dft", "energy_above_hull_meV_per_atom": 14, "magnetic_order": "none"}, "notes_on_the_results": {"notes": ["The free electrons' plasma energy is 4.25 eV (4.5 along a, 4.4 along b and 3.8 along c). The plasmon is given for light polarised along a, where the crystal conducts best. That polarisation's ε₁ first rises through zero at 2.44 eV, but with an ε₂ of 7.2 that is too damped to count as a plasmon. The lowest zero that is sharp, or has little loss, is the plasmon at 11.19 eV.", "Up to 8 eV, the mean ε₂ of the transitions between bands has a local peak of 12 at 4.4 eV. For light polarised along a, the ε₂ of the transitions between bands is already over 1 at 0.3 eV, the lowest energy that is looked at, so no onset is given. A clear window, in which it stays under 1 just above the plasmon, is looked for only where the plasmon lies under 5 eV.", "Between 0.5 and 5 eV, a small sphere of it in water absorbs with its most prominent peak at 2.30 eV, where its cross-section for each volume is 31 μm² per μm³ and ε is −1.6 + 7.4i for the polarisation that absorbs most. By 5 eV that cross-section has risen further, to 58. The sphere's plasmon needs ε₁ near −3.5 and a small ε₂.", "From 4.56 eV to 4.64 eV, ε₁ is negative for one polarisation and positive for another, and that is the widest of several such stretches. But to count as hyperbolic it has to be larger in size than ε₂ in both, and no such range is 0.05 eV wide. Within that stretch it comes nearest at 4.60 eV, where ε is 0.49 + 12i along a, 0.42 + 12i along b and −0.48 + 12i along c."]}, "run_times": {"this_property": ["r²SCAN single point with independent-particle optics (12 atoms, 270 k-points, 135-point k-mesh for the optics, 217 bands, k·p interpolation between the k-points): 2.8 min on 4 vCPUs (AMD EPYC)."]}}